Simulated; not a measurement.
{"formula": "Y2PdS", "space_group": "Cmcm", "property": "electric field gradients and quadrupole couplings", "method": {"name": "r²SCAN", "program": "dft", "known_error": "In our tests on 74 crystals, 83 quadrupole couplings of various elements lay typically 10% from the measured ones, and within 25% four times in five, though small ones can be far off."}, "notes": ["The gradients are for atoms at rest. Vzz is the tensor's principal value of largest size. A coupling is the size of eQVzz/h, for the isotope's tabulated quadrupole moment Q (Stone, IAEA, INDC(NDS)-0833, 2021). A site's number counts its element's sites in the structure's order."], "caution": "Some of these results are doubtful; see the notes after them.", "values": {"sites": {"Y1": {"Vzz_1e21_V_per_m2": 0.68, "asymmetry": 0.34}, "Y2": {"Vzz_1e21_V_per_m2": -4.61, "asymmetry": 0.24}, "Pd": {"Vzz_1e21_V_per_m2": null}, "S": {"Vzz_1e21_V_per_m2": 0.99, "asymmetry": 0.66, "Vzz_axis": "along c", "isotope": "33S", "quadrupole_coupling_size_MHz": 1.66, "highest_NQR_line_MHz": 0.888}}}, "structure": {"cell": {"a": 3.82, "b": 22.737, "c": 4.053}, "sites": [["Y", "4c", 0, 0.0692, 0.25], ["Y", "4c", 0, 0.3133, 0.25], ["Pd", "4c", 0, 0.4542, 0.25], ["S", "4c", 0, 0.1925, 0.25]], "relaxed_in": "r²SCAN", "starting_structure": "a calculated one from the Alexandria database"}, "ground_state": {"method": "r²SCAN", "program": "dft", "energy_above_hull_meV_per_atom": 0, "magnetic_order": "none"}, "notes_on_the_results": {"notes": ["In 10²¹ V/m², Vzz comes out as −18.1 (asymmetry 0.45) at Pd. That isn't given as a value, since it's what is left of large parts that cancel, on which our codes have disagreed.", "By Löwdin's projections, S's p orbital along the axis of Vzz holds 1.57 electrons, and the two across it 1.59 each on average. These counts move charge from anions to cations, so they compare only between sites with like neighbours, and to about 0.03 electron. In our tests an imbalance of under 0.2 electron followed the gradient poorly.", "At Y1 and Y2, a coarser mesh of k-points may change the gradient by up to a quarter, or by 0.04 × 10²¹ V/m² where it is small."]}, "run_times": {"this_property": ["r²SCAN single point with electric field gradients, 2 runs (8 atoms): 11 s (1,404 k-points) and 21 s (2,520 k-points) on 16 vCPUs (AMD EPYC).", "r²SCAN single point (8 atoms, 540 k-points): 33 s on 4 vCPUs (AMD EPYC).", "Together these used 11 vCPU-minutes."]}}